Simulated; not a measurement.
{"formula": "Sr8NiZn2", "space_group": "C2/m", "property": "magnetic ground state among collinear orders", "method": {"name": "r²SCAN+rVV10", "program": "dft", "known_error": "On metals of V to Ni other than oxides and halides in our tests, it told rightly whether a magnet has a net moment or is an antiferromagnet in 82 of 96, made strong magnets' net moments 14% too large on average, and gave moments to 13 of 22 that have no magnetic order. Its competing phases and elements may have used any of our builds. Put on one zero, their energies agreed within 0.13 meV per atom in nine of ten, but about one magnetic run in fifty ended in another state."}, "notes": ["The moments are spins alone, and a site's is that within a sphere whose radius is about 0.4 of its atom's shortest bond.", "r²SCAN+rVV10 can give a metal moments that are too large, or that the real one lacks, and can choose the wrong order."], "caution": "Some of these results are doubtful; see the notes after them.", "structure": {"cell": {"a": 14.694, "b": 8.009, "c": 8.064, "beta": 91.31}, "sites": [["Sr", "4i", 0.1967, 0, 0.1135], ["Sr", "4i", 0.2953, 0, 0.6084], ["Sr", "8j", 0.0424, 0.2488, 0.7575], ["Ni", "2a", 0, 0, 0], ["Zn", "4i", 0.0877, 0, 0.4567]], "relaxed_in": "r²SCAN+rVV10", "starting_structure": "a calculated one from the Alexandria database"}, "values": {"magnetic_order": "ferromagnetic", "kind_of_order_is_decided_in_this_method": false, "net_moment_μB_per_formula_unit": 0.23, "magnetisation_T": 0.006, "site_moments_μB": {"Ni": -0.06, "Zn": 0.05}, "spin_polarisation_at_fermi_level_percent": -19, "list_of_orders": [{"order": "weak moments", "energy_meV_per_magnetic_atom": 0}, {"order": "no moments", "energy_meV_per_magnetic_atom": 27}]}, "ground_state": {"method": "r²SCAN+rVV10", "program": "dft", "energy_above_hull_meV_per_atom": 101}, "notes_on_the_results": {"notes": ["By their coarse meshes of k-points, the list's energies can be several meV off.", "The polarisation is averaged over about 0.1 eV, and is negative since it favours the minority spin.", "The magnetic order is undecided, since no order with opposed spins was tried. The values are for parallel spins.", "This is the lowest state found from two collinear starts. The list's distances and energies, per Ni or Zn atom, are from rougher runs with fewer k-points, on the structure relaxed from parallel spins. With the two compared states relaxed and with the full k-points, the best other state, which has no moments, lies 23 meV per Ni or Zn atom higher."]}}